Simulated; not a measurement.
{"formula": "ZrAu", "space_group": "P4/mmm", "property": "plasma frequency and Fermi velocity", "method": {"name": "r²SCAN", "program": "The DFT code and BoltzTraP2 26.3.1", "known_error": "In our tests on 28 metals, its plasma frequencies missed the measured ones by 13% in the median and were mostly too high, most of all in the magnets Fe and FeSn, at 1.7 and 2.6 times the measured."}, "notes": ["BoltzTraP2 interpolated the bands from 243 irreducible k-points. The sums over the Fermi surface are at 300 K, without spin–orbit coupling. The plasma frequency is Drude's, unscreened. All electrons are taken to have one mean free path λ, which isn't calculated. Correlations that make electrons heavier are left out.", "These are the figures of the magnetic order that is given, and can change much with that order."], "caution": "The crystal's structure or ground state is in some doubt; see the notes after the results.", "values": {"plasma_frequency_eV": 6.33, "rms_fermi_velocity_1e5_m_per_s": 5.94, "resistivity_times_mean_free_path_1e-16_ohm_m2": 7.77, "lowest_plasma_frequency_eV": 5.93, "highest_plasma_frequency_eV": 6.52, "resistivity_times_mean_free_path_along_best_axis_1e-16_ohm_m2": 7.14, "resistivity_times_mean_free_path_along_worst_axis_1e-16_ohm_m2": 9.44}, "structure": {"cell": {"a": 3.117, "c": 4.046}, "sites": [["Zr", "1a", 0, 0, 0], ["Au", "1d", 0.5, 0.5, 0.5]], "relaxed_in": "r²SCAN", "starting_structure": "a calculated one from the Materials Project"}, "ground_state": {"method": "r²SCAN", "program": "dft", "energy_above_hull_meV_per_atom": 76, "magnetic_order": "antiferromagnetic"}, "notes_on_the_results": {"notes": ["The plasma frequency is 6.52 eV in the ab plane and 5.93 along c, with a root mean square of 6.33. On their own k-mesh, these sums have 0.86 states per eV and atom at the Fermi level.", "The resistivity times λ is 7.14 × 10⁻¹⁶ Ω m² in the ab plane and 9.44 along c, with a harmonic mean of 7.77.", "The remaining notes are on the crystal's structure and ground state.", "The crystal lies 76 meV per atom above another structure of this formula, one built by analogy with a form of ZrAg, in space group P4/nmm.", "DFT often gives a metal weak moments that the real one lacks, so this one's may not be real."]}, "run_times": {"this_property": ["r²SCAN single point with band energies, 3 runs (4 atoms, 2,700 k-points, spin-polarised): from 14 s (bands at 243 k-points) to 17 s (bands at 320 k-points) on 16 vCPUs, summing to 46 s.", "BoltzTraP2, band interpolation and Boltzmann transport, 2 runs (4 atoms, 10 bands): 21 s (243 irreducible k-points) and 22 s (105 irreducible k-points) on 4 vCPUs (AMD EPYC).", "Together these used 15 vCPU-minutes."]}}